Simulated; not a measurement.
{"formula": "Rh2MnSi", "space_group": "P4/mmm", "property": "magnetic ground state among collinear orders", "method": {"name": "r²SCAN", "program": "dft", "known_error": "On metals of V to Ni other than oxides and halides in our tests, it told rightly whether a magnet has a net moment or is an antiferromagnet in 82 of 96, made strong magnets' net moments 14% too large on average, and gave moments to 13 of 22 that have no magnetic order. Its competing phases and elements may have used any of our builds. Put on one zero, their energies agreed within 0.13 meV per atom in nine of ten, but about one magnetic run in fifty ended in another state."}, "notes": ["The moments are spins alone, and a site's is that within a sphere whose radius is about 0.4 of its atom's shortest bond.", "Plain r²SCAN's moments in the antiferromagnetic metals that we tested were about right where the measured ones are large, but 1 to 2 μB too high where those are about 2 μB or less. Plain r²SCAN also gives moments, small or large, to many metals that have no magnetic order."], "caution": "Some of these results are doubtful; see the notes after them.", "structure": {"cell": {"a": 2.849, "c": 6.569}, "sites": [["Rh", "2g", 0, 0, 0.2831], ["Mn", "1c", 0.5, 0.5, 0], ["Si", "1d", 0.5, 0.5, 0.5]], "relaxed_in": "r²SCAN", "starting_structure": "a calculated one from the Open Quantum Materials Database"}, "values": {"magnetic_order": "antiferromagnetic", "kind_of_order_is_decided_in_this_method": true, "net_moment_μB_per_formula_unit": 0.0, "site_moments_μB": {"Mn": [4.06, -4.06], "Si": [0.04, -0.04]}, "list_of_orders": [{"order": "the ground state's order (spins opposed in all of the Mn–Mn pairs at 2.88 Å, none at 4.07 Å, all at 6.44 Å and none at 6.47 Å)", "energy_meV_per_magnetic_atom": -165}, {"order": "spins opposed in all of the Mn–Mn pairs at 2.88 Å, none at 4.07 Å, all at 6.44 Å and all at 6.47 Å", "energy_meV_per_magnetic_atom": -93}, {"order": "spins opposed in half of the Mn–Mn pairs at 2.88 Å, all at 4.07 Å, half at 6.44 Å and none at 6.47 Å", "energy_meV_per_magnetic_atom": -39}, {"order": "spins opposed in half of the Mn–Mn pairs at 2.88 Å, all at 4.07 Å, half at 6.44 Å and all at 6.47 Å", "energy_meV_per_magnetic_atom": -33}, {"order": "parallel spins", "energy_meV_per_magnetic_atom": 0}]}, "ground_state": {"method": "r²SCAN", "program": "dft", "energy_above_hull_meV_per_atom": 0}, "notes_on_the_results": {"notes": ["By their coarse meshes of k-points, the list's energies can be several meV off.", "Spins are opposed in all of the Mn–Mn pairs at 2.85 Å and in none at 4.03 Å. The spins form alternating (110) layers, 2.0 Å apart.", "This is the lowest state found from seven collinear starts. The list's distances and energies, per Mn, are from rougher runs with fewer k-points, on the structure relaxed from parallel spins. With the two compared states relaxed and with the full k-points, this state lies 177 meV per Mn below parallel spins. The list leaves out further states, from −21 up."]}}